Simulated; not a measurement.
{"formula": "Ba5Si8O21", "space_group": "C2/c", "property": "point defect", "of": {"defect": "O vacancy", "site": ["O", "8f", 0.1957, 0.3882, 0.6458]}, "method": {"name": "HSE06 supercell at one k-point, with the atoms relaxed from where r²SCAN left them after a search in PBEsol, and corrected for its size, with r²SCAN's changes of energy in a larger supercell of 272 atoms", "program": "VASP 6.6.1, with our DFT code for the band gap and the permittivities, and pydefect 0.10.1 for the correction", "known_error": "Seven anion vacancies' levels were 0.5 eV from measured ones on average; those tests had no larger supercell and no relaxation in the hybrid."}, "notes": ["Only the nearest neighbours are listed, so longer bonds may be left out. An element's sites are numbered in the order in which the structure lists them.", "The remaining notes are on the crystal's structure and ground state.", "The gap in r²SCAN is typically 20 to 30% too narrow, by our tests."], "caution": "Some of these results are doubtful; see the notes after them.", "values": {"host_band_gap_eV": 6.32, "stable_charges": [2, 0], "further_charges_may_be_stable": true, "transition_levels": [{"charges": "+2/0", "above_valence_band_eV": 1.95, "below_conduction_band_eV": 4.37}]}, "structure": {"cell": {"a": 32.902, "b": 4.706, "c": 13.919, "beta": 98.02}, "sites": [["Ba", "4a", 0, 0, 0], ["Ba", "8f", 0.1119, 0.4835, 0.4445], ["Ba", "8f", 0.2181, 0.02, 0.8836], ["Si", "8f", 0.0494, 0.0774, 0.777], ["Si", "8f", 0.0714, 0.4271, 0.1608], ["Si", "8f", 0.1651, 0.4393, 0.209], ["Si", "8f", 0.193, 0.0592, 0.6012], ["O", "4e", 0, 0.9452, 0.25], ["O", "8f", 0.0435, 0.5032, 0.0624], ["O", "8f", 0.0627, 0.4083, 0.7598], ["O", "8f", 0.0649, 0.0086, 0.3859], ["O", "8f", 0.0676, 0.0921, 0.1896], ["O", "8f", 0.1194, 0.4802, 0.1466], ["O", "8f", 0.1599, -0.0234, 0.0062], ["O", "8f", 0.1677, 0.5139, 0.3204], ["O", "8f", 0.18, 0.1109, 0.1971], ["O", "8f", 0.1957, 0.3882, 0.6458], ["O", "8f", 0.2388, -0.0089, 0.581]], "relaxed_in": "r²SCAN", "starting_structure": "a measured one from the Crystallography Open Database"}, "ground_state": {"method": "r²SCAN", "program": "our DFT code", "energy_above_hull_meV_per_atom": 4, "magnetic_order": "none"}, "notes_on_the_results": {"notes": ["The perfect crystal gains by a distortion that a defect or a carrier set off in another calculation, so it is probably unstable at 0 K, and these numbers are for the undistorted form.", "Charges from +2 to 0 were calculated, in a supercell of 136 atoms whose images lie 9.4 Å apart. There, at one mean-value k-point, away from Γ, VASP relaxed 21 defect structures with PBEsol, and then, with r²SCAN, the best at each charge that the defect held. A relaxation stops, often at its first step in the second functional, once it is predicted to gain under 4 meV more in the first or 8 meV in the second, and that gain is counted. One that runs out of steps may have up to 50 meV left. The size correction (after Kumagai and Oba) uses a static permittivity taken as 8.4 to 10.1 by axis. In our DFT code's perturbation theory with r²SCAN a polar vibration is imaginary, at 58i cm⁻¹, so the crystal has no static permittivity of its own, and that vibration is taken as real and very soft. Each of three sites of O had its own search through the charges. The numbers here are for the site O10, on which the defect costs least in r²SCAN, to within 0.1 eV, in mid-gap. Of the eleven sites that O has, only three were calculated.", "VASP then relaxed the perfect cell and three of the defect's structures in HSE06, on the same lattice. The perfect cell's atoms moved by up to 0.03 Å, which gained 0.04 eV, and the defect's structures were given the same moves beforehand. The valence-band top is the perfect cell's highest level, moved by r²SCAN's step from its k-point to the true top. The gap of 6.32 eV is HSE06's by our DFT code on r²SCAN's structure, plus the 0.02 eV by which relaxing widened it at the cell's k-point.", "With r²SCAN, VASP also relaxed the states that are stable or nearly so in a larger supercell, of 272 atoms whose images lie 16.8 Å apart, and corrected them likewise. That changed their energies by −0.09 eV at +2, −0.08 eV at +1 and +0.04 eV at 0. HSE06 wasn't run in that cell, and its energies at those charges are given the same changes.", "As the Fermi level rises through the gap, the defect's charge goes from +2 to 0. (+2/0) lies 1.95 eV above the valence-band top and 4.37 eV below the conduction-band bottom. It takes more than one electron at once (negative U), and there the charge +1 lies 0.26 eV higher. No negative state was found to be stable in the gap.", "Counting from the valence-band top, the study from r²SCAN's energies, in HSE06's gap of 6.30 eV on r²SCAN's structure, has (+2/0) at 1.89 eV.", "At a charge of +2, one Si atom nearby moves 1.2 Å away from the site, and then has 4 O at 1.55 to 1.83 Å. At a charge of 0, one O atom nearby moves 1.1 Å, to lie between two empty sites, and then has 2 Si at 1.66 Å, while one other O atom moves 0.8 Å towards the site.", "The defect's own relaxation in HSE06 gained 0.03 eV at +2, 0.04 eV at +1 and 0.03 eV at 0.", "The following capture's numbers are only for information, and aren't settled, since one of its two states isn't counted as stable. At a charge of +2 the defect can capture an electron from the conduction-band bottom, which frees 4.11 eV. The atoms then move, by 15.9 amu^½ Å in mass-weighted distance, and give 3.44 eV to phonons, so the emission peaks at 0.66 eV. Of that relaxation, 0.35 eV is the correction for the cell's size, mostly for the ions' polarisation beyond it. The motion and its forces are only those within the cell. By the forces that set off that motion, the phonons' mean energy is 28 meV, and so the Huang–Rhys factor is 121. That makes the band 0.74 eV wide at half its height in the cold, and 1.04 eV at 300 K. The two states' parabolas cross 0.03 eV up, which is the classical barrier to capture without light. Any error in HSE06's gap passes into these energies. This capture is at the level (+2/+1), 2.21 eV above the valence-band top and 4.11 eV below the conduction-band bottom. That isn't among the levels above, since the state at a charge of +1 misses being stable by 0.26 eV where it comes nearest. In that state, with one unpaired electron and 82% of the atoms' spin on two Si and four O, one O atom nearby moves 1.1 Å, to lie between two empty sites, and then has 2 Si at 1.62 to 1.69 Å, while one other O atom moves 0.8 Å towards the site.", "No run was made at a negative charge, since the search stops where PBEsol shows no level of the defect's own for more electrons, so such a state isn't ruled out.", "The levels on the other sites are only for information, and are from r²SCAN's energies in the first supercell, counted from HSE06's valence-band top. On O4 it costs 0.19 eV more in mid-gap, and has (+2/0) at 3.18 eV. On O6 it costs 0.06 eV less in mid-gap, and has (+2/0) at 1.72 eV. Another site is within 0.1 eV of the cheapest somewhere in the gap, and its donor and deepest levels may differ from the reported site's by over 0.25 eV, so the real crystal may have both sites' levels.", "HSE06 often makes so wide a gap too narrow, by a few tenths of an eV or, in the widest, by over 2 eV, so levels may lie further from one edge or both than is given, and one just inside the true gap may be missed."]}, "run_times": {"this_property": ["Our DFT code, r²SCAN single point (68 atoms, 10 k-points): 42 s on 4 vCPUs (Intel Xeon Platinum 8488C).", "Our DFT code, HSE06 single point with band energies (68 atoms, 10 k-points, bands at 4 k-points): 84 min on 32 vCPUs (Intel Xeon).", "Our DFT code, r²SCAN single point with band energies (68 atoms, 36 k-points, bands at 4 k-points): 24 s on 16 vCPUs (AMD EPYC).", "Our DFT code, r²SCAN DFPT Γ-point phonons, permittivity and Born charges with their ground state (68 atoms, 10 k-points, further k-points of its own for the field's response): 7.9 min on 16 vCPUs (AMD EPYC).", "pydefect, finite-size charge corrections, 25 runs: 2 to 3 s each on 4 vCPUs, summing to 55 s.", "Its runs, timed or not, include those on the perfect crystal, and the semilocal search for the defect's structures."]}}